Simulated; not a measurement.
{"formula": "PdPtAl", "space_group": "P6_3/mmc", "property": "plasma frequency and Fermi velocity", "method": {"name": "r²SCAN", "program": "The DFT code and BoltzTraP2 26.3.1", "known_error": "In our tests on 28 metals, its plasma frequencies missed the measured ones by 13% in the median and were mostly too high, most of all in the magnets Fe and FeSn, at 1.7 and 2.6 times the measured."}, "notes": ["BoltzTraP2 interpolated the bands from 1183 irreducible k-points. The sums over the Fermi surface are at 300 K, without spin–orbit coupling. The plasma frequency is Drude's, unscreened. All electrons are taken to have one mean free path λ, which isn't calculated. Correlations that make electrons heavier are left out."], "caution": "The crystal's structure or ground state is in some doubt; see the notes after the results.", "values": {"plasma_frequency_eV": 5.52, "rms_fermi_velocity_1e5_m_per_s": 8.85, "resistivity_times_mean_free_path_1e-16_ohm_m2": 14.4, "lowest_plasma_frequency_eV": 3.9, "highest_plasma_frequency_eV": 6.17, "resistivity_times_mean_free_path_along_best_axis_1e-16_ohm_m2": 11.6, "resistivity_times_mean_free_path_along_worst_axis_1e-16_ohm_m2": 28.1}, "structure": {"cell": {"a": 4.274, "c": 5.503}, "sites": [["Pd", "2c", "1/3", "2/3", 0.25], ["Pt", "2a", 0, 0, 0], ["Al", "2d", "1/3", "2/3", 0.75]], "relaxed_in": "r²SCAN", "starting_structure": "a calculated one from the Alexandria database"}, "ground_state": {"method": "r²SCAN", "program": "dft", "energy_above_hull_meV_per_atom": 91, "magnetic_order": "none"}, "notes_on_the_results": {"notes": ["The plasma frequency is 6.17 eV in the ab plane and 3.90 along c, with a root mean square of 5.52. On their own k-mesh, these sums have 0.22 states per eV and atom at the Fermi level.", "The resistivity times λ is 11.6 × 10⁻¹⁶ Ω m² in the ab plane and 28.1 along c, with a harmonic mean of 14.4.", "The remaining notes are on the crystal's structure and ground state.", "The crystal lies 91 meV per atom above another structure of this formula, one from our own calculations in space group Pnma."]}, "run_times": {"this_property": ["r²SCAN single point with band energies, 5 runs (6 atoms, 567 k-points): from 10 s to 31 s (both of those: bands at 320 k-points) on 4 vCPUs, summing to 93 s.", "r²SCAN single point with band energies, 2 runs (6 atoms, 567 k-points): 25 s (bands at 468 k-points) and 35 s (bands at 1,183 k-points) on 16 vCPUs.", "BoltzTraP2, band interpolation and Boltzmann transport, 4 runs (6 atoms, 5 bands): from 9 s (468 irreducible k-points) to 18 s (1,183 irreducible k-points) on 4 vCPUs (AMD EPYC), summing to 50 s.", "Together these used 26 vCPU-minutes."]}}